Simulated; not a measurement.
{"step": "CH3CH(CH3)OH* → CH3CH(CH3)O* + H*", "covered_by": "(MeCp)*, 3 in the cell, or 1.9 a nm²", "abbreviations": {"MeCp": "methylcyclopentadienyl, C6H7"}, "face": "Ru(0001)", "about": "Part of a network of reactions for the thermal atomic layer deposition of Ru on itself. The slab was cut from the crystal at rev-vdW-DF2's lattice (a = 2.711, c = 4.276 Å), and is 6.4 Å thick, with its lowest 50% of atoms held. In rev-vdW-DF2's tests of this slab with Cl, CO and an adatom, a finer k-mesh than the energies' moved an energy of adsorption by up to 0.01 eV (0.5%), a wider cell (where the site was the same) by 0.01 eV (0.6%), and more held layers by 0.07 eV (3.3%), where the percentages are of those energies' mean size.", "method": "Plane-wave PAW DFT in our DFT code. rev-vdW-DF2 made the structures and vibrations, from starts that learned potentials proposed, and r²SCAN+rVV10, optB88-vdW and RPBE are single points on those structures. optB88-vdW is close kin to rev-vdW-DF2, so their agreement shows little. RPBE has no dispersion, so it binds large fragments too weakly, to the slab and to each other. A star marks what is adsorbed. Energies are electronic, with no zero-point energy unless they say so. PET-MAD ran with D3 dispersion. The slab is Ru100, with its lowest 50 atoms held, in a cell of 1.59 nm² by 25 Å, with a dipole correction. Its k-mesh is 2×2 shifted for structures and 3×3 shifted for energies, which are extrapolated from a Gaussian smearing of 0.2 eV. Each energy had a search for lower electronic states. rev-vdW-DF2's also tested for a magnet, and the other methods have spin only where it found one. In a bond or a structure the slab's atoms are marked (s) and the layer's (l), and z is from the slab's highest atom under the layer alone. Atoms count as bonded within 1.22 times the sum of their covalent radii plus 0.1 Å, and hollows of different stacking aren't told apart. Wavenumbers are with the slab held still, so by the reduced mass the stretch of a bond to one of its atoms is too low, by up to about half where that atom is much the lighter. The layer is held still too, so the stretch of a heavy atom's bond to one of its light atoms can be several times too low. The layer's copies are spectators, and whatever the equation names is added to them. Every structure has that same count, which stay whole on the slab but are arranged anew, and its energy is taken against the layer alone, as its own search arranged it, which needn't be the lowest way. What is added can squeeze the spectators into the rest of a small cell, which can cost more than on a wide face at this coverage. Only a metal atom that is added, bare or in a complex, may bond to spectators, and not if one of its ligands is their like. Any other bond to one counts as another species, and so as another step. Whether such a layer would form, or last at a process's temperature, isn't tested here. Each reactant and product is at its lowest found, in a cell of its own with the whole layer.", "the_layer_alone_in_rev-vdW-DF2": {"copies_by_their_bonds": {"C to 1 Ru (×5)": 2, "C to 1 Ru (×4); C to 2 Ru": 1}}, "search": "The learned potential PET-MAD began 18 scans and 40 guesses with the bonds half made, tried tops in 64 further arrangements of the spectators, and refined the lowest. DFT tried 3 of its lowest paths, and a lower one may exist. Moves between sites, of the spectators too, are taken to be faster than the step.", "known_errors": ["Against 15 barriers of small molecules on Ru, Rh, Ir and NiAl, derived from measurements (three are those of functionals that match molecular beams, one of them RPBE), the mean absolute error was 0.41 eV (46% of the mean size) in rev-vdW-DF2, 0.50 (55%) in r²SCAN+rVV10, 0.35 (39%) in optB88-vdW and 0.16 (18%) in RPBE. On average rev-vdW-DF2 put the 7 from the gas 0.56 eV (77%) too low, the 5 splittings on the surface 0.29 eV (31%) too low and the 3 recombinations 0.28 eV (22%) too high. In rev-vdW-DF2, 29 differences between them of over 0.2 eV (0.87 on average) were 58% off, and 86% had the right sign. So rev-vdW-DF2 missed our pass mark (0.2 eV and 25%, with differences under 50% off and 85% right in sign). RPBE met it. Trends between faces are barely tested. No measured case had a halogen, a precursor or a large ligand, or was on Mo or a silicide.", "That check is of clean faces. Among spectators only two values were checked, water's binding among O on Ru and CO's barrier to burning among O on Rh (with 0.44 of a layer, against the measured 0.5), and the mean absolute error was 0.18 eV (20% of the mean size) in rev-vdW-DF2, 0.33 (37%) in r²SCAN+rVV10, 0.18 (21%) in optB88-vdW and 0.27 (30%) in RPBE. These are too few for a pass.", "A lower arrangement may exist. A fragment that is no step's reactant has seldom had such a start.", "Of 161 random states and tops on covered faces, a search twice as long from another seed found one lower by over 0.1 eV for 29 (18%), by 1.12 eV at most, and only a higher one for 25. It found one for 1 of the 2 that had none.", "In 14 random cases with no spin in the narrower cells, VASP's r²SCAN+rVV10 gave the saddles' heights over their two ends within 0.008 eV of this program's on average (1.0% of their mean size), and 0.04 eV at worst."], "outcome": "The top is a saddle that was converged on DFT's forces, with a negative curvature along its mode. DFT relaxations from its two sides gave the structures before and after it. Those could stop at 0.05 eV/Å, so either may be a shelf and no true minimum.", "top_above_the_reactants_eV": {"covered": {"rev-vdW-DF2": 0.6, "r²SCAN+rVV10": 0.63, "optB88-vdW": 0.63, "RPBE": 0.73, "range": "0.13 eV, 20% of their mean size (0.03 eV without RPBE)"}, "clean": {"rev-vdW-DF2": 0.7, "r²SCAN+rVV10": 0.75, "optB88-vdW": 0.75, "RPBE": 0.87}}, "top_above_the_free_molecule_eV": {"covered": {"rev-vdW-DF2": -0.2, "r²SCAN+rVV10": -0.32, "optB88-vdW": -0.28, "RPBE": 0.93, "range": "1.25 eV, 289% of their mean size (0.12 eV without RPBE)", "signs": "differ, but only by RPBE's"}, "clean": {"rev-vdW-DF2": -0.22, "r²SCAN+rVV10": -0.36, "optB88-vdW": -0.22, "RPBE": 0.84}}, "rise_of_the_top_from_the_clean_face_eV": {"rev-vdW-DF2": 0.01, "r²SCAN+rVV10": 0.03, "optB88-vdW": -0.06, "RPBE": 0.09, "range": "0.15 eV, of values near zero (0.09 eV without RPBE)", "signs": "differ, but only by RPBE's"}, "rates": {"about": "By transition-state theory, at kT/h over the highest in free energy of the top and the two sides, with no tunnelling, diffusion or count of equivalent paths. Where two fragments meet, a constant is per site, and is to be multiplied by both coverages. The adsorbate's atoms vibrate harmonically on a rigid slab, with imaginary modes and those under 50 cm⁻¹ raised to that, which understates the entropy of what is loosely bound. They leave out the layer's own vibrations and the entropy of its arrangements. The products apart have no energy here, so no rise to them is counted.", "°C": [200, 300, 400], "forward": {"rev-vdW-DF2_zero_point_change_to_the_top_eV": -0.23, "rev-vdW-DF2_prefactor_over_the_top_at_300_°C_per_s": "3.8e+12", "log10_rate_constant_per_s": {"rev-vdW-DF2": [8.6, 9.3, 9.9], "r²SCAN+rVV10": [8.2, 9.0, 9.6], "optB88-vdW": [8.2, 9.0, 9.6], "RPBE": [7.1, 8.1, 8.8], "range": [1.5, 1.2, 1.1], "range_without_RPBE": [0.4, 0.3, 0.3]}}, "from_the_gas": {"about": "Of an ideal gas that is trapped at every collision, and then either leaves or takes this step, on 15 sites a nm². It assumes a free way to where the path begins, which may be a ready hole in the layer, so the real chance may be orders of magnitude lower.", "collisions_per_site_and_s_at_10_Pa": [10000.0, 9500.0, 8700.0], "log10_chance_per_collision_if_the_way_in_is_free": {"rev-vdW-DF2": [-0.4, -0.9, -1.2], "r²SCAN+rVV10": [0.0, -0.2, -0.5], "optB88-vdW": [-0.1, -0.4, -0.7], "RPBE": [-12.3, -10.8, -9.7], "range": [12.3, 10.6, 9.2], "range_without_RPBE": [0.4, 0.7, 0.7]}}}, "in_rev-vdW-DF2": {"apart": {"CH3CH(CH3)OH*": "O to 1 Ru", "H*": "H to 3 Ru"}, "along_the_path": {"before": {"eV_against_the_top_on_the_structures_mesh": -0.48, "parting_O11–H12_Å": 0.99, "bonded": "no bond to the slab"}, "top": {"eV_against_the_top_on_the_structures_mesh": 0.0, "parting_O11–H12_Å": 1.41, "bonded": "O to 1 Ru; H to 1 Ru"}, "after": {"eV_against_the_top_on_the_structures_mesh": -1.01, "parting_O11–H12_Å": 3.1, "bonded": "O to 2 Ru; H to 3 Ru"}}, "at_the_top": {"bonds_to_the_slab_Å": {"O11–Ru(s)": [2.18], "H12–Ru(s)": [1.89]}, "own_bonds_Å": {"C1–C5": 1.52, "C5–C7": 1.52, "C5–O11": 1.42}, "bader_charge_e": -0.4, "bader_charges_e": {"C1": 0.02, "C5": 0.51, "C7": 0.01, "O11": -0.99}, "work_function_eV": {"the_layer_alone": 3.84, "with_it": 3.72}, "wavenumbers_cm-1": "1082i 55 74 108 140 181 215 234 288 379 421 513 580 813 844 886 906 923 1088 1111 1139 1272 1283 1332 1349 1404 1417 1427 1444 2567 2864 2928 2959 2994 2997 3004", "to_the_nearest_spectators_Å": ["O11–H(l) 2.15", "H4–H(l) 2.19", "H12–H(l) 2.53"], "structure_Å": "C1 0.00 0.00 3.98; H2 -0.36 -0.80 4.64; H3 0.61 0.70 4.57; H4 -0.88 0.54 3.59; C5 0.80 -0.60 2.83; H6 1.18 0.25 2.18; C7 2.01 -1.39 3.30; H8 1.69 -2.23 3.94; H9 2.57 -1.80 2.44; H10 2.70 -0.75 3.88; O11 -0.05 -1.43 2.06; H12 -0.89 -0.64 1.24; Ru(s) 0.28 -1.70 -0.08; Ru(s) -1.09 0.66 -0.13; H(l) -0.62 -3.45 2.47; H(l) -0.35 2.37 2.51; H(l) -3.15 -1.04 2.31"}}, "notes": ["Some of the clean face's values are from a cell of another width.", "In RPBE the reactant lies above the free molecule at this structure, so barriers and rates from that state mean little there."], "doubts": ["The barrier to getting through the layer from the gas has no estimate here, and may be what limits this step."], "run_times": ["a search for a fragment's layers with the learned potential PET-MAD (217 atoms): 6,153 s on 16 vCPUs (AMD EPYC).", "anneals by molecular dynamics, and relaxations with a learned potential, and not DFT (139 atoms): 61 s on one shared H100.", "relaxations with a learned potential, and not DFT (139 atoms): 2 s on one shared H100.", "rev-vdW-DF2 relaxation of a slab in our DFT code, 4 runs (139 atoms): 289 to 749 s each on 16 vCPUs (AMD EPYC).", "rev-vdW-DF2 single point on a slab in our DFT code, with a search for lower electronic states, 3 runs (139 to 151 atoms): 61 to 1,243 s each on 16 vCPUs (AMD EPYC).", "a search for a fragment's poses with the learned potential PET-MAD (112 atoms): 652 s on 16 vCPUs (Intel Xeon).", "a search for a step's saddles with the learned potential PET-MAD, 2 runs (112 to 151 atoms): 741 to 1,488 s each on 16 vCPUs (AMD EPYC).", "a search for a fragment's poses among spectators with the learned potential PET-MAD (151 atoms): 893 s on 16 vCPUs (Intel Xeon).", "rev-vdW-DF2 search for a saddle and its ends in our DFT code, with the learned potential PET-MAD choosing the steps (151 atoms): 2,372 s on 16 vCPUs (AMD EPYC).", "r²SCAN+rVV10 single point on a slab in our DFT code, with a search for lower electronic states, 2 runs (139 to 151 atoms): 471 to 630 s each on 16 vCPUs (AMD EPYC).", "optB88-vdW single point on a slab in our DFT code, with a search for lower electronic states, 2 runs (139 to 151 atoms): 117 to 143 s each on 16 vCPUs (AMD EPYC).", "RPBE single point on a slab in our DFT code, with a search for lower electronic states, 2 runs (139 to 151 atoms): 131 to 324 s each on 16 vCPUs (AMD EPYC, Intel Xeon).", "rev-vdW-DF2 force constants of an adsorbate by finite differences in our DFT code, 2 runs (151 atoms): 1,296 to 2,422 s each on 16 vCPUs (AMD EPYC, Intel Xeon)."]}